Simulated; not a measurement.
{"formula": "Ti5As3", "space_group": "Pnma", "property": "orbital make-up of the electronic states", "method": {"name": "r²SCAN, with Löwdin's projections of the states", "program": "our DFT code", "known_error": "In our tests on 61 crystals, our DFT code and VASP agreed within 0.05 eV on a centre and 1 point on a share nine times in ten, but another choice of orbitals often changes a share by 10 to 60% of itself, and typically moves a centre by 0.1 eV, or by 0.3 for an early metal's d and 0.7 for a metal's p."}, "notes": ["Our DFT code projects the states on free atoms' orbitals, made orthogonal by Löwdin's method, and our own script averages over energy, so counts and shares are approximate.", "A shell's centre is the mean energy of the middle 80% of its filled states, over all its element's atoms, and its marks are the means around their 10% and 90% points. Its count includes its share of the bonds, so a formally empty shell has one too.", "Energies are from the Fermi level, and states are counted down to −17 eV. A shell may have gaps between its marks, so its centre is a mean and needn't be a level. Weight in a distant band can pull a mark far out, and the centre too.", "Densities of states are of both spins, and are converged to about 5%, except beside narrow peaks and in dips. Those at the Fermi level are averaged over about 0.1 eV, so beside a steep edge they take in its tail.", "The rest of the states lies in shells that aren't named, such as most elements' outer s, or in no orbital, as between the atoms. Most metals' empty p shells aren't projected on, so their neighbours' counts and shares take in part of that weight."], "caution": "The crystal's structure or ground state is in some doubt; see the notes after the results.", "values": {"filled_shells": {"Ti 3d": {"electrons_per_atom": 3.0, "centre_eV": -1.97, "lower_mark_eV": -5.6, "upper_mark_eV": -0.3}, "As 4s": {"electrons_per_atom": 1.5, "centre_eV": -12.19, "lower_mark_eV": -12.9, "upper_mark_eV": -10.5}, "As 4p": {"electrons_per_atom": 3.9, "centre_eV": -4.33, "lower_mark_eV": -6.0, "upper_mark_eV": -2.8}}, "states_at_the_fermi_level_per_eV_per_atom": 0.72, "mean_states_per_eV_per_atom_in_ranges_from_the_fermi_level": {"−1.5 to 0 eV": 0.78, "−0.3 to 0 eV": 0.63, "0 to 0.3 eV": 0.84, "0 to 1.5 eV": 1.01}, "shares_at_the_fermi_level_percent": {"Ti 3d": 90, "As 4p": 5, "the rest": 5}, "states_at_the_fermi_level_per_eV_per_atom_of_its_element": {"Ti 3d": 1.03, "As 4s": 0.006, "As 4p": 0.088}}, "structure": {"cell": {"a": 9.805, "b": 7.736, "c": 6.737}, "sites": [["Ti", "4c", 0.0018, 0.25, 0.0297], ["Ti", "4c", 0.2311, 0.25, 0.3303], ["Ti", "4c", 0.2904, 0.25, 0.8417], ["Ti", "8d", 0.061, 0.052, 0.699], ["As", "4c", 0.4812, 0.25, 0.0837], ["As", "8d", 0.175, 0.5095, 0.0719]], "relaxed_in": "r²SCAN", "starting_structure": "a calculated one from the Materials Project"}, "ground_state": {"method": "r²SCAN", "program": "our DFT code", "energy_above_hull_meV_per_atom": 24, "magnetic_order": "none"}, "notes_on_the_results": {"notes": ["Within 1.5 eV of the Fermi level the density of states, per eV and atom and averaged over about 0.1 eV, is highest (1.42) at +1.45 eV. Within 1.5 eV of the Fermi level it is lowest (0.56) at −0.45 eV.", "The remaining notes are on the crystal's structure and ground state.", "Learned potentials relaxed some other structures of this formula and put them higher, and DFT didn't calculate them, so one may still be lower."]}, "run_times": {"this_property": ["Our DFT code, r²SCAN single point with density of states (32 atoms, 120 k-points, 630-point k-mesh for the density of states): 3.3 min on 16 vCPUs (AMD EPYC)."]}}